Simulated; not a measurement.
{"formula": "Cs3In2F9", "space_group": "P-3m1", "property": "orbital make-up of the electronic states", "method": {"name": "r²SCAN, with Löwdin's projections of the states", "program": "our DFT code", "known_error": "In our tests on 61 crystals, our DFT code and VASP agreed within 0.05 eV on a centre and 1 point on a share nine times in ten, but another choice of orbitals often changes a share by 10 to 60% of itself, and typically moves a centre by 0.1 eV, or by 0.3 for an early metal's d and 0.7 for a metal's p."}, "notes": ["Our DFT code projects the states on free atoms' orbitals, made orthogonal by Löwdin's method, and our own script averages over energy, so counts and shares are approximate.", "A shell's centre is the mean energy of the middle 80% of its filled states, over all its element's atoms, and its marks are the means around their 10% and 90% points. Its count includes its share of the bonds, so a formally empty shell has one too.", "What a shell has below the lowest energy that is counted, as in the 2s bands of N, O and F, is left out, so its count can be short.", "Energies are from the valence-band top, and states are counted down to −12 eV, or −17 for Cs 5p and In 5s. A shell may have gaps between its marks, so its centre is a mean and needn't be a level. Weight in a distant band can pull a mark far out, and the centre too.", "The shares of the highest filled and the lowest empty state are means over any states that are degenerate with them. Those within 0.3 eV can differ, since a flatter band nearby can outweigh that state.", "The rest of the states lies in shells that aren't named, such as most elements' outer s, or in no orbital, as between the atoms. At the lowest empty state it is so large that the named shells are a poor description. Most metals' empty p shells aren't projected on, so their neighbours' counts and shares take in part of that weight.", "The empty d shell of Cs isn't projected on, so the other atoms' shares take in part of that weight.", "These states are calculated without spin–orbit coupling, which would split Cs 5p and In 5p.", "The remaining notes are on the crystal's structure and ground state.", "The gap of a halide in r²SCAN is typically 25 to 35% too narrow, by our tests."], "structure": {"cell": {"a": 6.269, "c": 8.119}, "sites": [["Cs", "1a", 0, 0, 0], ["Cs", "2d", "1/3", "2/3", 0.3736], ["In", "2d", "1/3", "2/3", 0.8499], ["F", "3e", 0.5, 0, 0], ["F", "6i", 0.1783, 0.8217, 0.7117]], "relaxed_in": "r²SCAN", "starting_structure": "a calculated one, made by putting other elements into a structure from the Materials Project or the Crystallography Open Database and relaxing it with the learned potential PET-OMat"}, "values": {"filled_shells": {"Cs 5p": {"electrons_per_atom": 5.9, "centre_eV": -4.3, "lower_mark_eV": -4.6, "upper_mark_eV": -3.0}, "In 5s": {"electrons_per_atom": 0.4, "centre_eV": -4.01, "lower_mark_eV": -5.1, "upper_mark_eV": -2.3}, "In 5p": {"electrons_per_atom": 0.6, "centre_eV": -2.82, "lower_mark_eV": -4.6, "upper_mark_eV": -0.8}, "F 2p": {"electrons_per_atom": 5.7, "centre_eV": -1.13, "lower_mark_eV": -3.4, "upper_mark_eV": -0.2}}, "shares_within_0.3_eV_of_the_valence_band_top_percent": {"F 2p": 96, "the rest": 4}, "shares_within_0.3_eV_of_the_conduction_band_bottom_percent": {"In 5s": 40, "F 2p": 14, "In 5p": 10, "the rest": 36}, "shares_of_the_highest_filled_state_percent": {"F 2p": 96, "the rest": 4}, "shares_of_the_lowest_empty_state_percent": {"In 5s": 38, "F 2p": 12, "In 5p": 10, "the rest": 41}}, "ground_state": {"method": "r²SCAN", "program": "our DFT code", "energy_above_hull_meV_per_atom": 48, "magnetic_order": "none"}, "notes_on_the_results": {"notes": ["The highest energy at which Cs 5p holds most of the states is −3.89 eV, with no empty range between that and the next filled states."]}, "run_times": {"this_property": ["Our DFT code, r²SCAN single point with density of states (14 atoms, 75 k-points, 700-point k-mesh for the density of states): 15 s on 16 vCPUs (Intel Xeon)."]}}